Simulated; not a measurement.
{"formula": "Nd2Mn3Sb4S12", "space_group": "P-1", "property": "lattice thermal conductivity", "of": {"temperature_K": 300}, "method": {"name": "harmonic phonons by finite displacements in r²SCAN", "program": "Our DFT code for the forces and phonopy 4.13 for the interpolation, with our own scripts for the force constants and sums", "known_error": "In our tests of r²SCAN, 11 of 136 crystals with a measured structure had an imaginary mode, and in 7 crystals whose lowest mode was at 20i to 73i cm⁻¹, VASP's lay within 9 cm⁻¹ of it."}, "notes": ["Wavevectors q are in the reciprocal axes of the conventional cell.", "Our tests of these vibrations against measurement had no crystal with a partly filled 4f shell in the core.", "The values leave out spin–orbit coupling.", "The remaining notes are on the crystal's structure and ground state.", "Nd is calculated as trivalent, with its 4f electrons held in the core, so their moment and levels are left out. Its PAW file is pslibrary's, regenerated with an added f projector that was set by agreement with VASP.", "The ground state's values with spin–orbit coupling are our DFT code's without it, plus the changes that VASP finds in r²SCAN, since our DFT code can't add it with our PAW files that hold 4f electrons in the core.", "r²SCAN can choose the wrong magnetic order, or give one to a crystal that really has none."], "caution": "The crystal's structure or ground state is in some doubt; see the notes after the results.", "structure": {"cell": {"a": 3.906, "b": 10.227, "c": 12.167, "alpha": 93.58, "beta": 98.3, "gamma": 100.84}, "sites": [["Nd", "2i", 0.1168, 0.3446, 0.8614], ["Mn", "1a", 0, 0, 0], ["Mn", "2i", 0.2267, 0.9947, 0.3827], ["Sb", "2i", 0.273, 0.7365, 0.82], ["Sb", "2i", 0.4855, 0.6652, 0.4488], ["S", "2i", 0.0912, 0.4717, 0.6505], ["S", "2i", 0.1369, 0.0849, 0.1966], ["S", "2i", 0.1856, 0.8626, 0.5441], ["S", "2i", 0.265, 0.4405, 0.103], ["S", "2i", 0.4148, 0.821, 0.0231], ["S", "2i", 0.4834, 0.1956, 0.7101]], "relaxed_in": "r²SCAN", "starting_structure": "a measured one from the Crystallography Open Database"}, "values": {"conductivity_W_per_m_K": null}, "ground_state": {"method": "r²SCAN", "program": "our DFT code", "energy_above_hull_meV_per_atom": 10, "magnetic_order_without_4f_moments": "antiferromagnetic"}, "notes_on_the_results": {"notes": ["No conductivity was calculated, since the Boltzmann equation needs every phonon to be real.", "There are imaginary modes at 4 of the 8 wavevectors that were calculated. The lowest calculated mode is 26i cm⁻¹ at q = (1/2, 1/2, 0). It has 88% of its kinetic energy on Sb, and moves the atoms mostly along b. Sb moves furthest. So the crystal would distort at 0 K, unless zero-point motion prevents it. Heat can make such a structure stable, which harmonic phonons can't show.", "The remaining notes are on the crystal's structure and ground state.", "The crystal's relaxation began in space group C2/m with 21 atoms in the primitive cell, and didn't keep that symmetry.", "Without a U, the gap in r²SCAN of a compound with moments on an open d shell can be several times too narrow."]}, "run_times": {"this_property": ["Our DFT code, r²SCAN single point, 308 runs (spin-polarised): from 31 s (42 atoms, 32 k-points) to 7.7 min (84 atoms, 16 k-points) on 16 vCPUs, summing to 12 h.", "Our DFT code, PBEsol+U single point, 2 runs (42 atoms, spin-polarised): 53 s (12 k-points) and 1.9 min (48 k-points) on 16 vCPUs (Intel Xeon).", "Our DFT code, PBEsol+U relaxation (42 atoms, 12 k-points, spin-polarised, 12 steps): 6.1 min on 16 vCPUs (Intel Xeon).", "Our DFT code, PBEsol+U single point with band energies, 3 runs (42 atoms, 48 k-points, spin-polarised): from 58 s (bands at 15 k-points) to 2.7 min (bands at 83 k-points) on 16 vCPUs (AMD EPYC), summing to 5.5 min.", "Our DFT code, PBEsol+U DFPT permittivity and Born charges with their ground state (42 atoms, 30 k-points, spin-polarised): 85 min on 32 vCPUs (Intel Xeon).", "phonopy, phonon spectrum and thermal properties from given force constants (21 atoms): 20 s on 4 vCPUs (Intel Xeon).", "phonopy, phonon density of states from given force constants (21 atoms): 5 s on 4 vCPUs (Intel Xeon).", "Together these used 243 vCPU-hours."]}}